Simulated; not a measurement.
{"formula": "Li2MgPdO4", "space_group": "P2/m", "property": "electric field gradients and quadrupole couplings", "method": {"name": "r²SCAN", "program": "dft", "known_error": "In our tests on 74 crystals, 83 quadrupole couplings of various elements lay typically 10% from the measured ones, and within 25% four times in five, though small ones can be far off."}, "notes": ["The gradients are for atoms at rest. Vzz is the tensor's principal value of largest size. A coupling is the size of eQVzz/h, for the isotope's tabulated quadrupole moment Q (Stone, IAEA, INDC(NDS)-0833, 2021). A site's number counts its element's sites in the structure's order.", "The remaining notes are on the crystal's structure and ground state.", "In our tests on compounds of Rh, Ir, Pd, Pt or Au with oxygen or a halogen, the gap in r²SCAN was typically 30 to 50% narrower than HSE06's, which may itself be too wide."], "structure": {"cell": {"a": 5.088, "b": 2.982, "c": 5.101, "beta": 108.72}, "sites": [["Li", "1a", 0, 0, 0], ["Li", "1f", 0, 0.5, 0.5], ["Mg", "1e", 0.5, 0.5, 0], ["Pd", "1g", 0.5, 0, 0.5], ["O", "2m", 0.2654, 0, 0.7551], ["O", "2n", 0.2715, 0.5, 0.2705]], "relaxed_in": "r²SCAN", "starting_structure": "a calculated one from the Alexandria database"}, "values": {"sites": {"Li1": {"Vzz_1e21_V_per_m2": -0.152, "asymmetry": 0.42, "isotope": "7Li", "quadrupole_coupling_size_MHz": 0.147, "highest_NQR_line_MHz": 0.076}, "Li2": {"Vzz_1e21_V_per_m2": 0.069, "asymmetry": 0.35, "isotope": "7Li", "quadrupole_coupling_size_MHz": 0.067, "highest_NQR_line_MHz": 0.034}, "Mg": {"Vzz_1e21_V_per_m2": 1.06, "asymmetry": 0.24, "Vzz_axis": "at 83° to its shortest bond (to O)", "isotope": "25Mg", "quadrupole_coupling_size_MHz": 5.08, "highest_NQR_line_MHz": 1.51}, "Pd": {"Vzz_1e21_V_per_m2": null}, "O1": {"Vzz_1e21_V_per_m2": 13.9, "asymmetry": 0.03, "isotope": "17O", "quadrupole_coupling_size_MHz": 8.61, "highest_NQR_line_MHz": 2.58}, "O2": {"Vzz_1e21_V_per_m2": -13.2, "asymmetry": 0.26, "isotope": "17O", "quadrupole_coupling_size_MHz": 8.16, "highest_NQR_line_MHz": 2.42}}}, "ground_state": {"method": "r²SCAN", "program": "dft", "energy_above_hull_meV_per_atom": 30, "magnetic_order": "none"}, "notes_on_the_results": {"notes": ["In 10²¹ V/m², Vzz comes out as −9.86 (asymmetry 0.14) at Pd. That isn't given as a value, since it's what is left of large parts that cancel, on which our codes have disagreed."]}, "run_times": {"this_property": ["r²SCAN single point with electric field gradients (8 atoms, 540 k-points): 18 s on 4 vCPUs (Intel Xeon)."]}}